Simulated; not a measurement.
{"formula": "Bi2MgS4", "space_group": "C2/m", "property": "orbital make-up of the electronic states", "method": {"name": "r²SCAN, with Löwdin's projections of the states", "program": "our DFT code", "known_error": "In our tests on 61 crystals, our DFT code and VASP agreed within 0.05 eV on a centre and 1 point on a share nine times in ten, but another choice of orbitals often changes a share by 10 to 60% of itself, and typically moves a centre by 0.1 eV, or by 0.3 for an early metal's d and 0.7 for a metal's p."}, "notes": ["Our DFT code projects the states on free atoms' orbitals, made orthogonal by Löwdin's method, and our own script averages over energy, so counts and shares are approximate.", "A shell's centre is the mean energy of the middle 80% of its filled states, over all its element's atoms, and its marks are the means around their 10% and 90% points. Its count includes its share of the bonds, so a formally empty shell has one too.", "Energies are from the valence-band top, and states are counted down to −17 eV. A shell may have gaps between its marks, so its centre is a mean and needn't be a level. Weight in a distant band can pull a mark far out, and the centre too.", "The shares of the highest filled and the lowest empty state are means over any states that are degenerate with them. Those within 0.3 eV can differ, since a flatter band nearby can outweigh that state.", "The rest of the states lies in shells that aren't named, such as most elements' outer s, or in no orbital, as between the atoms. Most metals' empty p shells aren't projected on, so their neighbours' counts and shares take in part of that weight.", "These states are calculated without spin–orbit coupling, which would split Bi 6p.", "The remaining notes are on the crystal's structure and ground state.", "Without spin–orbit coupling, the gap in r²SCAN of a compound of Pb, Bi or Po can be far wider than the real one, as it is in PbTe and Bi₂Te₃.", "With spin–orbit coupling a gap in r²SCAN is usually too narrow, so it needn't be nearer the real one than the gap without."], "values": {"filled_shells": {"Bi 6s": {"electrons_per_atom": 1.9, "centre_eV": -10.02, "lower_mark_eV": -13.6, "upper_mark_eV": -3.5}, "Bi 6p": {"electrons_per_atom": 2.2, "centre_eV": null, "lower_mark_eV": null, "upper_mark_eV": -1.8}, "S 3p": {"electrons_per_atom": 4.9, "centre_eV": -2.23, "lower_mark_eV": -4.5, "upper_mark_eV": -0.8}}, "shares_within_0.3_eV_of_the_valence_band_top_percent": {"S 3p": 84, "Bi 6s": 11, "Bi 6p": 3, "the rest": 2}, "shares_within_0.3_eV_of_the_conduction_band_bottom_percent": {"Bi 6p": 65, "S 3p": 16, "Bi 6s": 1, "the rest": 18}, "shares_of_the_highest_filled_state_percent": {"S 3p": 84, "Bi 6s": 11, "Bi 6p": 3, "the rest": 2}, "shares_of_the_lowest_empty_state_percent": {"Bi 6p": 66, "S 3p": 12, "Bi 6s": 1, "the rest": 21}}, "structure": {"cell": {"a": 12.774, "b": 3.919, "c": 15.033, "beta": 114.83}, "sites": [["Bi", "4i", 0.222, 0, 0.37], ["Bi", "4i", 0.3532, 0, 0.1367], ["Mg", "2a", 0, 0, 0], ["Mg", "2c", 0, 0, 0.5], ["S", "4i", 0.0099, 0, 0.1717], ["S", "4i", 0.1659, 0, 0.6766], ["S", "4i", 0.3441, 0, 0.9605], ["S", "4i", 0.3936, 0, 0.5476]], "relaxed_in": "r²SCAN", "starting_structure": "a calculated one from the Open Quantum Materials Database"}, "ground_state": {"method": "r²SCAN", "program": "our DFT code", "energy_above_hull_meV_per_atom": 0, "magnetic_order": "none"}, "notes_on_the_results": {"notes": ["Part of Bi 6p lies far down, among the s bands, which pull its lower mark down to −12.1 eV, and can pull its centre too, which comes out at −4.20 eV, so neither is given as a value."]}, "run_times": {"this_property": ["Our DFT code, r²SCAN single point with density of states (14 atoms, 7×7×7 k-mesh, 15×15×15 k-mesh for the density of states): 2.0 min on 16 vCPUs (AMD EPYC)."]}}